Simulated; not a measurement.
{"formula": "TlCoFe2Cl8", "space_group": "P-1", "property": "a calculation that gave no result", "of": {"calculation": "a sum over the Fermi surface"}, "method": {"name": "a sum over the Fermi surface, for the crystal as relaxed in r²SCAN+U+rVV10 (U = 2.3 eV on Co and 2.5 eV on Fe)", "program": "dft"}, "notes": ["The remaining notes are on the crystal's structure and ground state.", "The crystal's structure is within 0.1 Å of space group C2/m.", "r²SCAN+U+rVV10 can choose the wrong magnetic order, or give one to a crystal that really has none.", "With a U, an order of the d orbitals can distort a crystal far more than it really does."], "caution": "The crystal's structure or ground state is in some doubt; see the notes after the results.", "structure": {"cell": {"a": 6.078, "b": 6.127, "c": 8.919, "alpha": 82.49, "beta": 82.26, "gamma": 69.6}, "sites": [["Tl", "1a", 0, 0, 0], ["Co", "1b", 0, 0, 0.5], ["Fe", "2i", 0.3906, 0.3914, 0.2852], ["Cl", "2i", 0.2112, 0.724, 0.702], ["Cl", "2i", 0.2387, 0.2389, 0.503], ["Cl", "2i", 0.2741, 0.7868, 0.2974], ["Cl", "2i", 0.3192, 0.3133, 0.0646]], "relaxed_in": "r²SCAN+U+rVV10 (U = 2.3 eV on Co and 2.5 eV on Fe)", "starting_structure": "a calculated one from the Alexandria database"}, "ground_state": {"method": "r²SCAN+U+rVV10", "program": "dft", "energy_above_hull_meV_per_atom": 91, "magnetic_order": "ferrimagnetic", "kind_of_order_is_decided_in_this_method": false}, "notes_on_the_results": {"notes": ["The sums over the Fermi surface didn't settle. Its pockets are too small for the densest k-meshes that were used.", "The remaining notes are on the crystal's structure and ground state.", "The crystal's relaxation began in space group C2/m with 12 atoms in the primitive cell, and didn't keep that symmetry.", "The magnetic order is undecided, since the lowest states are too close to rank with confidence.", "The ground state's Fermi level lies about 0.2 eV above a gap of about 1.0 eV, with 1 electron between them for every 12 atoms, and about 0.2 eV below a gap of about 1.5 eV, with 1 hole between them for every 12 atoms.", "The crystal comes out as a metal with its U, which suits insulators: a U favours moments, and an order of charges or orbitals that would open a gap can be missed."]}, "run_times": {"this_calculation": ["r²SCAN+U+rVV10 single point with band energies, 46 runs (12 atoms, 320 k-points, spin-polarised): from 63 s (bands at 481 k-points) to 4.2 min (bands at 652 k-points) on 16 vCPUs, summing to 81 min.", "BoltzTraP2, band interpolation and Boltzmann transport, 4 runs (12 atoms, 2 bands): from 2 s (132 irreducible k-points) to 27 s (2,773 irreducible k-points) on 4 vCPUs (Intel Xeon), summing to 34 s.", "BoltzTraP2, band interpolation and Boltzmann transport, 2 runs (12 atoms, 2 bands): 2.3 min (7,652 irreducible k-points) and 16 min (16,303 irreducible k-points) on 32 vCPUs.", "Together these used 31 vCPU-hours."]}}